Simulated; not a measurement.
{"formula": "Bi6O5F8", "space_group": "P1", "property": "effective masses", "method": {"name": "r²SCAN without spin–orbit coupling or phonons, as the bare bands' conductivity masses, averaged over each edge's carriers at 300 K", "program": "The DFT code and BoltzTraP2 26.3.1"}, "notes": ["A carrier's mass is the harmonic mean over directions.", "The distance to the next band is the least at one k-point, among the states within 0.1 eV of the edge.", "A density-of-states mass gives the effective density of states at 300 K, and can lie under the conductivity mass where a band isn't parabolic.", "Spin–orbit coupling on its heavy atoms can change the masses markedly.", "Values are capped at 50 mₑ. A heavier mass is only rough, and the interpolation's noise can make it far too light.", "Coordinates of k are in the reciprocal axes of the conventional cell.", "The remaining notes are on the crystal's structure and ground state.", "With spin–orbit coupling a gap in r²SCAN is usually too narrow, so it needn't be nearer the real one than the gap without."], "caution": "Some of these results are doubtful; see the notes after them.", "values": {"electron_mass_mₑ": 0.69, "electron_masses_by_direction_mₑ": {"at 3° from the normal to the bc plane": 0.45, "at 4° from c": 0.63, "at 3° from b": 1.8}, "electron_density_of_states_mass_mₑ": 0.77, "effective_density_of_conduction_states_at_300_K_per_cm3": 1.7e+19, "conduction_bottom_at": "zone-boundary point k = (0, 0.5, 0)", "distance_to_the_next_conduction_band_eV": 0.69, "hole_mass_mₑ": 14, "hole_masses_by_direction_mₑ": {"along a": 5.9, "at 13° from b": 33, "at 13° from the normal to the ab plane": "over 50"}, "hole_density_of_states_mass_mₑ": 12, "effective_density_of_valence_states_at_300_K_per_cm3": 9.9e+20, "valence_top_at": "Γ", "distance_to_the_next_valence_band_eV": 0.09}, "structure": {"cell": {"a": 3.994, "b": 5.836, "c": 12.158, "alpha": 90.25, "beta": 89.66, "gamma": 89.68}, "sites": [["Bi", "1a", 0, 0, 0], ["Bi", "1a", 0.005, 0.0156, 0.6787], ["Bi", "1a", 0.0687, 0.0178, 0.369], ["Bi", "1a", 0.4905, 0.4674, 0.1795], ["Bi", "1a", 0.4977, 0.4276, 0.8452], ["Bi", "1a", 0.5098, 0.4491, 0.5134], ["O", "1a", 0.4715, 0.2861, 0.3489], ["O", "1a", 0.4935, 0.2109, 0.0037], ["O", "1a", 0.4982, 0.2113, 0.6911], ["O", "1a", 0.9868, 0.2353, 0.5282], ["O", "1a", 0.9977, 0.2175, 0.8424], ["F", "1a", 0.0022, 0.7349, 0.8573], ["F", "1a", 0.4523, 0.9198, 0.4918], ["F", "1a", 0.4841, 0.8064, 0.2755], ["F", "1a", 0.4941, 0.7233, 0.0201], ["F", "1a", 0.5174, 0.703, 0.6895], ["F", "1a", 0.9758, 0.638, 0.4332], ["F", "1a", 0.9923, 0.6485, 0.1603], ["F", "1a", 0.9999, 0.1963, 0.1788]], "relaxed_in": "r²SCAN", "starting_structure": "a calculated one from the Alexandria database"}, "ground_state": {"method": "r²SCAN", "program": "dft", "energy_above_hull_meV_per_atom": 44, "magnetic_order": "none"}, "notes_on_the_results": {"notes": ["Holes, whose edge lies at Γ: 5.91 mₑ along a, 33.4 at 13° from b and 85 at 13° from the normal to the ab plane, with a harmonic mean of 14.2. Their density-of-states mass, with all bands and valleys, is 11.6 mₑ. At the edge's own wavevector, the next band lies 0.21 eV lower. Among the states within 0.1 eV of the edge, that vertical distance falls to about 0.09 eV.", "The remaining notes are on the crystal's structure and ground state.", "Another structure of this formula, one from the Materials Project in space group P2_1/c, lies 10 meV per atom below the crystal.", "Without spin–orbit coupling, a wide gap in r²SCAN of an oxide of Bi is typically within about 10% of the measured edge of absorption."], "on_the_method": {"known_error": "We have no test on bands as narrow as its holes', whose masses depend strongly on the functional, and whose real carriers often hop as small polarons."}}, "run_times": {"this_property": ["r²SCAN single point with band energies, 5 runs (19 atoms, 32 k-points): from 25 s (bands at 100 k-points) to 1.7 min (bands at 320 k-points) on 16 vCPUs (Intel Xeon), summing to 5.2 min.", "BoltzTraP2, band interpolation and Boltzmann transport (19 atoms, 6 bands, 625 irreducible k-points): 7 s on 4 vCPUs (Intel Xeon).", "Together these used 84 vCPU-minutes."]}}